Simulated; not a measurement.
{"material": "amorphous Pr₀.₆Al₀.₄O₁.₅ on GaN", "family": "amorphous insulators on GaN and silicon carbide", "design": {"channel": "GaN", "host": "Pr", "guest": "Al", "share": 0.4, "nitrogen": 0}, "what": "one periodic stack of amorphous Pr₀.₆Al₀.₄O₁.₅ and GaN(0001), with two interfaces", "formula": "Al17Ga120Pr25H18N120O72", "method": "Quenched from the melt with the learned potential PET-MAD, and partly relaxed in r²SCAN (our DFT code) with the channel's inner planes held. The barriers use this stack's line-up, HSE06 edges for the channel, and dielectric-dependent PBE0 edges for the vibrating glass. The channel is two mirrored halves, whose backs are capped with hydrogen and face each other across a gap.", "check_against_measurements": {"summary": "Barriers for holes were compared with 18 photoemission values from three groups, mostly of simple oxides on GaN. A change of insulator within one group's values was 0.63 eV off, against 1.03 eV for predicting no change, but among the metal oxides alone it was hardly better than predicting no change. Barriers for electrons failed the same check (1.6 eV off, no better than no change), and oxynitrides, the interface's own dipole and the other properties are unchecked.", "properties": {"barrier for holes": {"bar": "missed, with an error in a change of 0.63 eV, where 0.5 was allowed and predicting no change gives 1.03", "least_change_taken_as_resolved": "0.65 eV"}}, "failed": {"barrier for electrons": "an error in a change of 1.63 eV, against a bar of 0.50 and 1.60 for predicting no change"}}, "known_limit": "Against 12 measured cases on GaN and SiC, ten of this method's conduction edges were within about 0.8 eV, as often high as low. MgO's was about 3 eV too low, and that of an oxide of Al and Ti 1.5 eV too high. So a change in the barrier for electrons between insulators was no better than predicting none. Where our DFT code holds a lanthanide's 4f shell in the core, it uses pslibrary's PAW files with an added f projector. That projector was set by agreement with VASP, so a repeat in VASP isn't wholly independent.", "caveats": ["The learned potential treated Pr as La. DFT has Pr with its 4f shell in the core, so the edges leave out any 4f levels.", "By our own rule, a cell is partly crystallised if its cations' strongest Bragg peak is over half a perfect crystal's. Glassy ones have 0.15 to 0.4 of it, and some lie between.", "The hybrid's gaps of these glasses can miss those of real films by about 2 eV either way. Silica's is 9.9 eV against a measured 8.9 (Afanas'ev and Stesmans, 2000), and MgO's barriers on GaN are 2.3 eV for holes and 0.1 for electrons, against a measured 1.2 and 2.8 (Supardan and colleagues, 2019)."], "quench_ps": 13.8, "partly_crystallised": false, "strongest_bragg_peak_of_the_cations": 0.23, "barriers_ev": {"electrons": 1.937, "holes": 0.662}, "r2scan_gap_at_one_k_point_ev": 1.868, "largest_force_left_ev_angstrom": 0.027, "structure_from_learned_potential": {"lattice_angstrom": [[9.567, 5.524, 0.0], [-9.567, 5.524, 0.0], [0.0, 0.0, 46.554]], "sites_fractional": [["Ga", 0.0054, 0.4963, 0.6044], ["Ga", 0.173, 0.8303, 0.6007], ["Ga", 0.0021, 0.9995, 0.5956], ["Ga", 0.1753, 0.3343, 0.5994], ["Ga", 0.3368, 0.6654, 0.6002], ["Ga", 0.3329, 0.1598, 0.6047], ["Ga", 0.5043, 0.5012, 0.601], ["Ga", 0.6652, 0.8307, 0.6036], ["Ga", 0.5085, 0.0038, 0.6038], ["Ga", 0.6692, 0.3387, 0.6012], ["Ga", 0.8365, 0.6638, 0.6009], ["Ga", 0.8387, 0.1701, 0.6027], ["N", 0.1672, 0.6615, 0.5883], ["N", 0.3402, 0.0002, 0.5892], ["N", 0.1708, 0.1631, 0.588], ["N", 0.3396, 0.5002, 0.587], ["N", 0.504, 0.8362, 0.5885], ["N", 0.4958, 0.329, 0.5892], ["N", 0.6716, 0.6695, 0.5884], ["N", 0.833, 0.9983, 0.59], ["N", 0.6731, 0.1717, 0.589], ["N", 0.8417, 0.5002, 0.5884], ["N", 0.0038, 0.8329, 0.5887], ["N", 0.0053, 0.3325, 0.5881], ["Ga", 0.166, 0.6648, 0.5466], ["Ga", 0.3353, 0.0009, 0.5472], ["Ga", 0.1692, 0.1676, 0.5457], ["Ga", 0.3346, 0.5005, 0.5458], ["Ga", 0.5005, 0.8344, 0.5468], ["Ga", 0.4989, 0.3323, 0.547], ["Ga", 0.6669, 0.6674, 0.5466], ["Ga", 0.8313, 0.9998, 0.5464], ["Ga", 0.6671, 0.1671, 0.5471], ["Ga", 0.835, 0.4994, 0.5467], ["Ga", 0.0004, 0.8317, 0.5459], ["Ga", 0.0002, 0.3339, 0.5467], ["N", 0.0, 0.5, 0.5332], ["N", 0.1667, 0.8333, 0.5332], ["N", 0.0, 0.0, 0.5332], ["N", 0.1667, 0.3333, 0.5332], ["N", 0.3333, 0.6667, 0.5332], ["N", 0.3333, 0.1667, 0.5332], ["N", 0.5, 0.5, 0.5332], ["N", 0.6667, 0.8333, 0.5332], ["N", 0.5, 0.0, 0.5332], ["N", 0.6667, 0.3333, 0.5332], ["N", 0.8333, 0.6667, 0.5332], ["N", 0.8333, 0.1667, 0.5332], ["Ga", 0.0, 0.5, 0.4911], ["Ga", 0.1667, 0.8333, 0.4911], ["Ga", 0.0, 0.0, 0.4911], ["Ga", 0.1667, 0.3333, 0.4911], ["Ga", 0.3333, 0.6667, 0.4911], ["Ga", 0.3333, 0.1667, 0.4911], ["Ga", 0.5, 0.5, 0.4911], ["Ga", 0.6667, 0.8333, 0.4911], ["Ga", 0.5, 0.0, 0.4911], ["Ga", 0.6667, 0.3333, 0.4911], ["Ga", 0.8333, 0.6667, 0.4911], ["Ga", 0.8333, 0.1667, 0.4911], ["N", 0.1667, 0.6667, 0.4774], ["N", 0.3333, 1.0, 0.4774], ["N", 0.1667, 0.1667, 0.4774], ["N", 0.3333, 0.5, 0.4774], ["N", 0.5, 0.8333, 0.4774], ["N", 0.5, 0.3333, 0.4774], ["N", 0.6667, 0.6667, 0.4774], ["N", 0.8333, 1.0, 0.4774], ["N", 0.6667, 0.1667, 0.4774], ["N", 0.8333, 0.5, 0.4774], ["N", 0.0, 0.8333, 0.4774], ["N", 1.0, 0.3333, 0.4774], ["Ga", 0.1667, 0.6667, 0.4353], ["Ga", 0.3333, 1.0, 0.4353], ["Ga", 0.1667, 0.1667, 0.4353], ["Ga", 0.3333, 0.5, 0.4353], ["Ga", 0.5, 0.8333, 0.4353], ["Ga", 0.5, 0.3333, 0.4353], ["Ga", 0.6667, 0.6667, 0.4353], ["Ga", 0.8333, 1.0, 0.4353], ["Ga", 0.6667, 0.1667, 0.4353], ["Ga", 0.8333, 0.5, 0.4353], ["Ga", 0.0, 0.8333, 0.4353], ["Ga", 1.0, 0.3333, 0.4353], ["N", 0.0, 0.5, 0.4216], ["N", 0.1667, 0.8333, 0.4216], ["N", 0.0, 0.0, 0.4216], ["N", 0.1667, 0.3333, 0.4216], ["N", 0.3333, 0.6667, 0.4216], ["N", 0.3333, 0.1667, 0.4216], ["N", 0.5, 0.5, 0.4216], ["N", 0.6667, 0.8333, 0.4216], ["N", 0.5, 0.0, 0.4216], ["N", 0.6667, 0.3333, 0.4216], ["N", 0.8333, 0.6667, 0.4216], ["N", 0.8333, 0.1667, 0.4216], ["Ga", 0.0, 0.5, 0.3795], ["Ga", 0.1667, 0.8333, 0.3795], ["Ga", 0.0, 0.0, 0.3795], ["Ga", 0.1667, 0.3333, 0.3795], ["Ga", 0.3333, 0.6667, 0.3795], ["Ga", 0.3333, 0.1667, 0.3795], ["Ga", 0.5, 0.5, 0.3795], ["Ga", 0.6667, 0.8333, 0.3795], ["Ga", 0.5, 0.0, 0.3795], ["Ga", 0.6667, 0.3333, 0.3795], ["Ga", 0.8333, 0.6667, 0.3795], ["Ga", 0.8333, 0.1667, 0.3795], ["N", 0.1667, 0.6667, 0.3658], ["N", 0.3333, 1.0, 0.3658], ["N", 0.1667, 0.1667, 0.3658], ["N", 0.3333, 0.5, 0.3658], ["N", 0.5, 0.8333, 0.3658], ["N", 0.5, 0.3333, 0.3658], ["N", 0.6667, 0.6667, 0.3658], ["N", 0.8333, 1.0, 0.3658], ["N", 0.6667, 0.1667, 0.3658], ["N", 0.8333, 0.5, 0.3658], ["N", 0.0, 0.8333, 0.3658], ["N", 1.0, 0.3333, 0.3658], ["H", 0.3333, 1.0, 0.3439], ["H", 0.1667, 0.1667, 0.3439], ["H", 0.3333, 0.5, 0.3439], ["H", 0.5, 0.8333, 0.3439], ["H", 0.6667, 0.6667, 0.3439], ["H", 0.6667, 0.1667, 0.3439], ["H", 0.8333, 0.5, 0.3439], ["H", 0.0, 0.8333, 0.3439], ["H", 1.0, 0.3333, 0.3439], ["Ga", 0.9972, 0.5028, 0.0006], ["Ga", 0.1664, 0.835, 0.9973], ["Ga", 0.9944, 0.9959, 0.9968], ["Ga", 0.1637, 0.3295, 0.0002], ["Ga", 0.3291, 0.6647, 0.9975], ["Ga", 0.3309, 0.1674, 0.0037], ["Ga", 0.4966, 0.5005, 0.0096], ["Ga", 0.6595, 0.8347, 0.9975], ["Ga", 0.4984, 0.0032, 0.0003], ["Ga", 0.6647, 0.3339, 0.0022], ["Ga", 0.8195, 0.6595, 0.9995], ["Ga", 0.8329, 0.1689, 0.0013], ["N", 0.1653, 0.6683, 0.0127], ["N", 0.3296, 0.9987, 0.0142], ["N", 0.1593, 0.1609, 0.0139], ["N", 0.3286, 0.4993, 0.0141], ["N", 0.4938, 0.833, 0.0126], ["N", 0.5007, 0.3356, 0.0161], ["N", 0.6613, 0.671, 0.0146], ["N", 0.8301, 0.9982, 0.0123], ["N", 0.6648, 0.1673, 0.0148], ["N", 0.8293, 0.5003, 0.0145], ["N", 0.9934, 0.8284, 0.0113], ["N", 0.0009, 0.3363, 0.0141], ["Ga", 0.1669, 0.6676, 0.055], ["Ga", 0.3325, 0.9982, 0.056], ["Ga", 0.1644, 0.1652, 0.0559], ["Ga", 0.3302, 0.5004, 0.0568], ["Ga", 0.4993, 0.833, 0.055], ["Ga", 0.5006, 0.3321, 0.058], ["Ga", 0.6689, 0.6701, 0.0569], ["Ga", 0.8334, 0.9994, 0.0549], ["Ga", 0.6664, 0.166, 0.0564], ["Ga", 0.8335, 0.5005, 0.0562], ["Ga", 0.0002, 0.8334, 0.0544], ["Ga", 1.0, 0.3339, 0.0559], ["N", 0.0, 0.5, 0.0695], ["N", 0.1667, 0.8333, 0.0695], ["N", 0.0, 0.0, 0.0695], ["N", 0.1667, 0.3333, 0.0695], ["N", 0.3333, 0.6667, 0.0695], ["N", 0.3333, 0.1667, 0.0695], ["N", 0.5, 0.5, 0.0695], ["N", 0.6667, 0.8333, 0.0695], ["N", 0.5, 0.0, 0.0695], ["N", 0.6667, 0.3333, 0.0695], ["N", 0.8333, 0.6667, 0.0695], ["N", 0.8333, 0.1667, 0.0695], ["Ga", 0.0, 0.5, 0.1116], ["Ga", 0.1667, 0.8333, 0.1116], ["Ga", 0.0, 0.0, 0.1116], ["Ga", 0.1667, 0.3333, 0.1116], ["Ga", 0.3333, 0.6667, 0.1116], ["Ga", 0.3333, 0.1667, 0.1116], ["Ga", 0.5, 0.5, 0.1116], ["Ga", 0.6667, 0.8333, 0.1116], ["Ga", 0.5, 0.0, 0.1116], ["Ga", 0.6667, 0.3333, 0.1116], ["Ga", 0.8333, 0.6667, 0.1116], ["Ga", 0.8333, 0.1667, 0.1116], ["N", 0.1667, 0.6667, 0.1253], ["N", 0.3333, 1.0, 0.1253], ["N", 0.1667, 0.1667, 0.1253], ["N", 0.3333, 0.5, 0.1253], ["N", 0.5, 0.8333, 0.1253], ["N", 0.5, 0.3333, 0.1253], ["N", 0.6667, 0.6667, 0.1253], ["N", 0.8333, 1.0, 0.1253], ["N", 0.6667, 0.1667, 0.1253], ["N", 0.8333, 0.5, 0.1253], ["N", 0.0, 0.8333, 0.1253], ["N", 1.0, 0.3333, 0.1253], ["Ga", 0.1667, 0.6667, 0.1674], ["Ga", 0.3333, 1.0, 0.1674], ["Ga", 0.1667, 0.1667, 0.1674], ["Ga", 0.3333, 0.5, 0.1674], ["Ga", 0.5, 0.8333, 0.1674], ["Ga", 0.5, 0.3333, 0.1674], ["Ga", 0.6667, 0.6667, 0.1674], ["Ga", 0.8333, 1.0, 0.1674], ["Ga", 0.6667, 0.1667, 0.1674], ["Ga", 0.8333, 0.5, 0.1674], ["Ga", 0.0, 0.8333, 0.1674], ["Ga", 1.0, 0.3333, 0.1674], ["N", 0.0, 0.5, 0.1811], ["N", 0.1667, 0.8333, 0.1811], ["N", 0.0, 0.0, 0.1811], ["N", 0.1667, 0.3333, 0.1811], ["N", 0.3333, 0.6667, 0.1811], ["N", 0.3333, 0.1667, 0.1811], ["N", 0.5, 0.5, 0.1811], ["N", 0.6667, 0.8333, 0.1811], ["N", 0.5, 0.0, 0.1811], ["N", 0.6667, 0.3333, 0.1811], ["N", 0.8333, 0.6667, 0.1811], ["N", 0.8333, 0.1667, 0.1811], ["Ga", 0.0, 0.5, 0.2232], ["Ga", 0.1667, 0.8333, 0.2232], ["Ga", 0.0, 0.0, 0.2232], ["Ga", 0.1667, 0.3333, 0.2232], ["Ga", 0.3333, 0.6667, 0.2232], ["Ga", 0.3333, 0.1667, 0.2232], ["Ga", 0.5, 0.5, 0.2232], ["Ga", 0.6667, 0.8333, 0.2232], ["Ga", 0.5, 0.0, 0.2232], ["Ga", 0.6667, 0.3333, 0.2232], ["Ga", 0.8333, 0.6667, 0.2232], ["Ga", 0.8333, 0.1667, 0.2232], ["N", 0.1667, 0.6667, 0.2369], ["N", 0.3333, 1.0, 0.2369], ["N", 0.1667, 0.1667, 0.2369], ["N", 0.3333, 0.5, 0.2369], ["N", 0.5, 0.8333, 0.2369], ["N", 0.5, 0.3333, 0.2369], ["N", 0.6667, 0.6667, 0.2369], ["N", 0.8333, 1.0, 0.2369], ["N", 0.6667, 0.1667, 0.2369], ["N", 0.8333, 0.5, 0.2369], ["N", 0.0, 0.8333, 0.2369], ["N", 1.0, 0.3333, 0.2369], ["H", 0.3333, 1.0, 0.2588], ["H", 0.1667, 0.1667, 0.2588], ["H", 0.3333, 0.5, 0.2588], ["H", 0.5, 0.8333, 0.2588], ["H", 0.6667, 0.6667, 0.2588], ["H", 0.6667, 0.1667, 0.2588], ["H", 0.8333, 0.5, 0.2588], ["H", 0.0, 0.8333, 0.2588], ["H", 1.0, 0.3333, 0.2588], ["Pr", 0.5684, 0.6102, 0.929], ["Pr", 0.7739, 0.7505, 0.8626], ["O", 0.4193, 0.5418, 0.6878], ["O", 0.4813, 0.7917, 0.6867], ["Pr", 0.8392, 0.6303, 0.792], ["O", 0.5237, 0.5272, 0.6409], ["O", 0.2226, 0.1601, 0.7213], ["O", 0.718, 0.5342, 0.8363], ["Pr", 0.2759, 0.5603, 0.865], ["Pr", 0.3149, 0.3103, 0.6785], ["Pr", 0.5733, 0.1925, 0.8002], ["O", 0.7751, 0.3843, 0.7882], ["Pr", 0.9712, 0.3946, 0.809], ["Al", 0.104, 0.2011, 0.8693], ["Al", 0.4856, 0.6591, 0.6583], ["O", 0.7044, 0.7723, 0.7693], ["O", 0.0472, 0.2122, 0.9038], ["O", 0.5101, 0.1991, 0.8546], ["Pr", 0.584, 0.6618, 0.723], ["O", 0.804, 0.3998, 0.7172], ["O", 0.0351, 0.9168, 0.6719], ["O", 0.5794, 0.9221, 0.8998], ["O", 0.0158, 0.4895, 0.8547], ["O", 0.7641, 0.6292, 0.9613], ["Al", 0.6339, 0.3739, 0.7243], ["O", 0.9639, 0.0858, 0.8472], ["O", 0.631, 0.512, 0.8927], ["O", 0.2798, 0.9758, 0.8187], ["O", 0.0233, 0.4703, 0.6442], ["O", 0.8337, 0.1925, 0.9621], ["Pr", 0.2522, 0.8096, 0.7873], ["O", 0.2037, 0.6544, 0.9008], ["Al", 0.6, 0.9369, 0.6656], ["O", 0.8675, 0.1881, 0.6421], ["O", 0.5144, 0.6392, 0.8524], ["O", 0.0456, 0.6349, 0.8057], ["O", 0.9894, 0.6621, 0.6906], ["O", 0.3176, 0.6451, 0.9583], ["O", 0.9935, 0.9908, 0.9563], ["Al", 0.3423, 0.1435, 0.7441], ["O", 0.1069, 0.4106, 0.7689], ["Pr", 0.1242, 0.046, 0.8147], ["Al", 0.2391, 0.5406, 0.7474], ["Al", 0.3679, 0.1064, 0.8793], ["O", 0.67, 0.057, 0.6946], ["O", 0.3608, 0.2325, 0.7763], ["O", 0.5777, 0.388, 0.6891], ["Pr", 0.4782, 0.9555, 0.7287], ["O", 0.431, 0.1657, 0.9141], ["O", 0.3703, 0.2054, 0.9657], ["Pr", 0.1997, 0.1682, 0.9323], ["Pr", 0.4771, 0.4185, 0.8523], ["O", 0.5225, 0.9899, 0.7786], ["O", 0.3707, 0.7129, 0.7557], ["Al", 0.2101, 0.9613, 0.6619], ["O", 0.5522, 0.0301, 0.6423], ["O", 0.639, 0.8232, 0.6438], ["O", 0.5959, 0.4735, 0.7484], ["Al", 0.6606, 0.5145, 0.6599], ["Pr", 0.5191, 0.7238, 0.8033], ["Al", 0.8267, 0.0631, 0.8244], ["Pr", 0.0615, 0.8882, 0.7257], ["O", 0.3455, 0.4602, 0.7433], ["O", 0.9713, 0.8253, 0.833], ["O", 0.6661, 0.3726, 0.6396], ["O", 0.6416, 0.8288, 0.9584], ["O", 0.8952, 0.0813, 0.7888], ["O", 0.7375, 0.6673, 0.687], ["Pr", 0.127, 0.4526, 0.9296], ["Pr", 0.3635, 0.8412, 0.9293], ["O", 0.9314, 0.6736, 0.8871], ["O", 0.209, 0.3407, 0.846], ["O", 0.1763, 0.8195, 0.6395], ["O", 0.9672, 0.6676, 0.7481], ["O", 0.1806, 0.3209, 0.6383], ["O", 0.2985, 0.126, 0.6442], ["Pr", 0.0389, 0.2224, 0.7345], ["O", 0.6906, 0.896, 0.832], ["O", 0.9664, 0.4907, 0.9611], ["O", 0.3227, 0.9302, 0.8803], ["O", 0.3488, 0.754, 0.8302], ["Al", 0.4971, 0.1821, 0.9485], ["O", 0.346, 0.4784, 0.9056], ["Pr", 0.7907, 0.0114, 0.9278], ["O", 0.2219, 0.1319, 0.875], ["Al", 0.9078, 0.739, 0.6709], ["O", 0.9008, 0.9862, 0.7319], ["O", 0.5013, 0.0339, 0.9608], ["O", 0.1283, 0.5564, 0.7209], ["Al", 0.9654, 0.5566, 0.7219], ["O", 0.4723, 0.4964, 0.8013], ["Al", 0.0364, 0.3192, 0.6538], ["Pr", 0.114, 0.7457, 0.8557], ["O", 0.1793, 0.3244, 0.9614], ["O", 0.1745, 0.8441, 0.9575], ["Al", 0.8183, 0.3343, 0.9491], ["O", 0.0022, 0.9062, 0.7757], ["O", 0.3458, 0.651, 0.6388], ["O", 0.788, 0.8104, 0.9102], ["O", 0.8411, 0.3301, 0.9128], ["Al", 0.8602, 0.933, 0.768], ["Pr", 0.7332, 0.2615, 0.6717], ["Pr", 0.7882, 0.4274, 0.8758], ["O", 0.2805, 0.9193, 0.6918], ["Al", 0.4341, 0.4121, 0.7689], ["O", 0.66, 0.3212, 0.9609], ["Pr", 0.2122, 0.6798, 0.6747], ["Pr", 0.9537, 0.7542, 0.9342], ["O", 0.516, 0.1968, 0.7329], ["Pr", 0.532, 0.9657, 0.8565], ["O", 0.825, 0.6461, 0.6399], ["O", 0.276, 0.9649, 0.7495], ["O", 0.0709, 0.2996, 0.6896], ["O", 0.7531, 0.1716, 0.8298]]}, "structure_after_r2scan": {"lattice_angstrom": [[9.567, 5.524, 0.0], [-9.567, 5.524, 0.0], [0.0, 0.0, 46.554]], "sites_fractional": [["Ga", 0.0059, 0.4958, 0.6053], ["Ga", 0.1728, 0.8291, 0.6015], ["Ga", 0.0019, 0.9988, 0.5966], ["Ga", 0.1745, 0.3327, 0.6001], ["Ga", 0.3358, 0.6641, 0.601], ["Ga", 0.3322, 0.1578, 0.6053], ["Ga", 0.5032, 0.4995, 0.6018], ["Ga", 0.6636, 0.829, 0.6047], ["Ga", 0.5078, 0.0022, 0.6045], ["Ga", 0.6689, 0.3374, 0.6022], ["Ga", 0.8356, 0.6625, 0.6019], ["Ga", 0.838, 0.1701, 0.6037], ["N", 0.1669, 0.6606, 0.5885], ["N", 0.3397, 0.9989, 0.5894], ["N", 0.1706, 0.1619, 0.5881], ["N", 0.339, 0.4991, 0.5874], ["N", 0.5034, 0.8348, 0.5889], ["N", 0.4955, 0.3279, 0.5896], ["N", 0.6707, 0.6683, 0.5888], ["N", 0.8322, 0.9976, 0.5906], ["N", 0.6724, 0.1706, 0.5894], ["N", 0.8416, 0.4996, 0.5889], ["N", 0.0032, 0.8318, 0.5891], ["N", 0.0048, 0.3318, 0.5884], ["Ga", 0.1659, 0.6646, 0.547], ["Ga", 0.3354, 0.0008, 0.5475], ["Ga", 0.1691, 0.1674, 0.5461], ["Ga", 0.3346, 0.5004, 0.5462], ["Ga", 0.5004, 0.8343, 0.5473], ["Ga", 0.4988, 0.3322, 0.5474], ["Ga", 0.6669, 0.6673, 0.5471], ["Ga", 0.831, 0.9997, 0.547], ["Ga", 0.667, 0.1671, 0.5475], ["Ga", 0.8352, 0.4994, 0.5472], ["Ga", 0.0003, 0.8316, 0.5464], ["Ga", 0.0001, 0.3339, 0.5471], ["N", 0.0, 0.5, 0.5332], ["N", 0.1667, 0.8333, 0.5332], ["N", 0.0, 0.0, 0.5332], ["N", 0.1667, 0.3333, 0.5332], ["N", 0.3333, 0.6667, 0.5332], ["N", 0.3333, 0.1667, 0.5332], ["N", 0.5, 0.5, 0.5332], ["N", 0.6667, 0.8333, 0.5332], ["N", 0.5, 0.0, 0.5332], ["N", 0.6667, 0.3333, 0.5332], ["N", 0.8333, 0.6667, 0.5332], ["N", 0.8333, 0.1667, 0.5332], ["Ga", 0.0, 0.5, 0.4911], ["Ga", 0.1667, 0.8333, 0.4911], ["Ga", 0.0, 0.0, 0.4911], ["Ga", 0.1667, 0.3333, 0.4911], ["Ga", 0.3333, 0.6667, 0.4911], ["Ga", 0.3333, 0.1667, 0.4911], ["Ga", 0.5, 0.5, 0.4911], ["Ga", 0.6667, 0.8333, 0.4911], ["Ga", 0.5, 0.0, 0.4911], ["Ga", 0.6667, 0.3333, 0.4911], ["Ga", 0.8333, 0.6667, 0.4911], ["Ga", 0.8333, 0.1667, 0.4911], ["N", 0.1667, 0.6667, 0.4774], ["N", 0.3333, 1.0, 0.4774], ["N", 0.1667, 0.1667, 0.4774], ["N", 0.3333, 0.5, 0.4774], ["N", 0.5, 0.8333, 0.4774], ["N", 0.5, 0.3333, 0.4774], ["N", 0.6667, 0.6667, 0.4774], ["N", 0.8333, 1.0, 0.4774], ["N", 0.6667, 0.1667, 0.4774], ["N", 0.8333, 0.5, 0.4774], ["N", 0.0, 0.8333, 0.4774], ["N", 1.0, 0.3333, 0.4774], ["Ga", 0.1667, 0.6667, 0.4353], ["Ga", 0.3333, 1.0, 0.4353], ["Ga", 0.1667, 0.1667, 0.4353], ["Ga", 0.3333, 0.5, 0.4353], ["Ga", 0.5, 0.8333, 0.4353], ["Ga", 0.5, 0.3333, 0.4353], ["Ga", 0.6667, 0.6667, 0.4353], ["Ga", 0.8333, 1.0, 0.4353], ["Ga", 0.6667, 0.1667, 0.4353], ["Ga", 0.8333, 0.5, 0.4353], ["Ga", 0.0, 0.8333, 0.4353], ["Ga", 1.0, 0.3333, 0.4353], ["N", 0.0, 0.5, 0.4216], ["N", 0.1667, 0.8333, 0.4216], ["N", 0.0, 0.0, 0.4216], ["N", 0.1667, 0.3333, 0.4216], ["N", 0.3333, 0.6667, 0.4216], ["N", 0.3333, 0.1667, 0.4216], ["N", 0.5, 0.5, 0.4216], ["N", 0.6667, 0.8333, 0.4216], ["N", 0.5, 0.0, 0.4216], ["N", 0.6667, 0.3333, 0.4216], ["N", 0.8333, 0.6667, 0.4216], ["N", 0.8333, 0.1667, 0.4216], ["Ga", 0.0, 0.5, 0.3795], ["Ga", 0.1667, 0.8333, 0.3795], ["Ga", 0.0, 0.0, 0.3795], ["Ga", 0.1667, 0.3333, 0.3795], ["Ga", 0.3333, 0.6667, 0.3795], ["Ga", 0.3333, 0.1667, 0.3795], ["Ga", 0.5, 0.5, 0.3795], ["Ga", 0.6667, 0.8333, 0.3795], ["Ga", 0.5, 0.0, 0.3795], ["Ga", 0.6667, 0.3333, 0.3795], ["Ga", 0.8333, 0.6667, 0.3795], ["Ga", 0.8333, 0.1667, 0.3795], ["N", 0.1667, 0.6667, 0.3658], ["N", 0.3333, 1.0, 0.3658], ["N", 0.1667, 0.1667, 0.3658], ["N", 0.3333, 0.5, 0.3658], ["N", 0.5, 0.8333, 0.3658], ["N", 0.5, 0.3333, 0.3658], ["N", 0.6667, 0.6667, 0.3658], ["N", 0.8333, 1.0, 0.3658], ["N", 0.6667, 0.1667, 0.3658], ["N", 0.8333, 0.5, 0.3658], ["N", 0.0, 0.8333, 0.3658], ["N", 1.0, 0.3333, 0.3658], ["H", 0.3333, 1.0, 0.3439], ["H", 0.1667, 0.1667, 0.3439], ["H", 0.3333, 0.5, 0.3439], ["H", 0.5, 0.8333, 0.3439], ["H", 0.6667, 0.6667, 0.3439], ["H", 0.6667, 0.1667, 0.3439], ["H", 0.8333, 0.5, 0.3439], ["H", 0.0, 0.8333, 0.3439], ["H", 1.0, 0.3333, 0.3439], ["Ga", 0.9976, 0.5031, 0.0008], ["Ga", 0.1667, 0.8353, 0.9969], ["Ga", 0.9983, 0.0019, 0.9954], ["Ga", 0.1629, 0.3325, 0.0001], ["Ga", 0.3306, 0.6672, 0.9968], ["Ga", 0.3299, 0.1686, 0.0031], ["Ga", 0.4968, 0.5011, 0.0088], ["Ga", 0.6617, 0.8387, 0.9971], ["Ga", 0.4981, 0.0054, 0.0], ["Ga", 0.6648, 0.3353, 0.0021], ["Ga", 0.82, 0.662, 0.9988], ["Ga", 0.8322, 0.1693, 0.0015], ["N", 0.1661, 0.6691, 0.0128], ["N", 0.3289, 0.0001, 0.0141], ["N", 0.1606, 0.1645, 0.0138], ["N", 0.3297, 0.5017, 0.0141], ["N", 0.4952, 0.8357, 0.0126], ["N", 0.5009, 0.3364, 0.0161], ["N", 0.6615, 0.6723, 0.0143], ["N", 0.8327, 0.0005, 0.0124], ["N", 0.6644, 0.1687, 0.015], ["N", 0.8294, 0.5025, 0.0143], ["N", 0.9944, 0.8315, 0.0108], ["N", 0.9996, 0.3368, 0.0146], ["Ga", 0.1672, 0.6679, 0.0547], ["Ga", 0.3323, 0.9984, 0.0556], ["Ga", 0.1642, 0.1654, 0.0554], ["Ga", 0.3303, 0.5007, 0.0563], ["Ga", 0.4994, 0.8334, 0.0546], ["Ga", 0.5005, 0.3323, 0.0576], ["Ga", 0.6687, 0.6702, 0.0564], ["Ga", 0.834, 0.9996, 0.0546], ["Ga", 0.6662, 0.1661, 0.0562], ["Ga", 0.8334, 0.5009, 0.0559], ["Ga", 0.0002, 0.834, 0.0538], ["Ga", 0.9998, 0.3339, 0.0559], ["N", 0.0, 0.5, 0.0695], ["N", 0.1667, 0.8333, 0.0695], ["N", 0.0, 0.0, 0.0695], ["N", 0.1667, 0.3333, 0.0695], ["N", 0.3333, 0.6667, 0.0695], ["N", 0.3333, 0.1667, 0.0695], ["N", 0.5, 0.5, 0.0695], ["N", 0.6667, 0.8333, 0.0695], ["N", 0.5, 0.0, 0.0695], ["N", 0.6667, 0.3333, 0.0695], ["N", 0.8333, 0.6667, 0.0695], ["N", 0.8333, 0.1667, 0.0695], ["Ga", 0.0, 0.5, 0.1116], ["Ga", 0.1667, 0.8333, 0.1116], ["Ga", 0.0, 0.0, 0.1116], ["Ga", 0.1667, 0.3333, 0.1116], ["Ga", 0.3333, 0.6667, 0.1116], ["Ga", 0.3333, 0.1667, 0.1116], ["Ga", 0.5, 0.5, 0.1116], ["Ga", 0.6667, 0.8333, 0.1116], ["Ga", 0.5, 0.0, 0.1116], ["Ga", 0.6667, 0.3333, 0.1116], ["Ga", 0.8333, 0.6667, 0.1116], ["Ga", 0.8333, 0.1667, 0.1116], ["N", 0.1667, 0.6667, 0.1253], ["N", 0.3333, 1.0, 0.1253], ["N", 0.1667, 0.1667, 0.1253], ["N", 0.3333, 0.5, 0.1253], ["N", 0.5, 0.8333, 0.1253], ["N", 0.5, 0.3333, 0.1253], ["N", 0.6667, 0.6667, 0.1253], ["N", 0.8333, 1.0, 0.1253], ["N", 0.6667, 0.1667, 0.1253], ["N", 0.8333, 0.5, 0.1253], ["N", 0.0, 0.8333, 0.1253], ["N", 1.0, 0.3333, 0.1253], ["Ga", 0.1667, 0.6667, 0.1674], ["Ga", 0.3333, 1.0, 0.1674], ["Ga", 0.1667, 0.1667, 0.1674], ["Ga", 0.3333, 0.5, 0.1674], ["Ga", 0.5, 0.8333, 0.1674], ["Ga", 0.5, 0.3333, 0.1674], ["Ga", 0.6667, 0.6667, 0.1674], ["Ga", 0.8333, 1.0, 0.1674], ["Ga", 0.6667, 0.1667, 0.1674], ["Ga", 0.8333, 0.5, 0.1674], ["Ga", 0.0, 0.8333, 0.1674], ["Ga", 1.0, 0.3333, 0.1674], ["N", 0.0, 0.5, 0.1811], ["N", 0.1667, 0.8333, 0.1811], ["N", 0.0, 0.0, 0.1811], ["N", 0.1667, 0.3333, 0.1811], ["N", 0.3333, 0.6667, 0.1811], ["N", 0.3333, 0.1667, 0.1811], ["N", 0.5, 0.5, 0.1811], ["N", 0.6667, 0.8333, 0.1811], ["N", 0.5, 0.0, 0.1811], ["N", 0.6667, 0.3333, 0.1811], ["N", 0.8333, 0.6667, 0.1811], ["N", 0.8333, 0.1667, 0.1811], ["Ga", 0.0, 0.5, 0.2232], ["Ga", 0.1667, 0.8333, 0.2232], ["Ga", 0.0, 0.0, 0.2232], ["Ga", 0.1667, 0.3333, 0.2232], ["Ga", 0.3333, 0.6667, 0.2232], ["Ga", 0.3333, 0.1667, 0.2232], ["Ga", 0.5, 0.5, 0.2232], ["Ga", 0.6667, 0.8333, 0.2232], ["Ga", 0.5, 0.0, 0.2232], ["Ga", 0.6667, 0.3333, 0.2232], ["Ga", 0.8333, 0.6667, 0.2232], ["Ga", 0.8333, 0.1667, 0.2232], ["N", 0.1667, 0.6667, 0.2369], ["N", 0.3333, 1.0, 0.2369], ["N", 0.1667, 0.1667, 0.2369], ["N", 0.3333, 0.5, 0.2369], ["N", 0.5, 0.8333, 0.2369], ["N", 0.5, 0.3333, 0.2369], ["N", 0.6667, 0.6667, 0.2369], ["N", 0.8333, 1.0, 0.2369], ["N", 0.6667, 0.1667, 0.2369], ["N", 0.8333, 0.5, 0.2369], ["N", 0.0, 0.8333, 0.2369], ["N", 1.0, 0.3333, 0.2369], ["H", 0.3333, 1.0, 0.2588], ["H", 0.1667, 0.1667, 0.2588], ["H", 0.3333, 0.5, 0.2588], ["H", 0.5, 0.8333, 0.2588], ["H", 0.6667, 0.6667, 0.2588], ["H", 0.6667, 0.1667, 0.2588], ["H", 0.8333, 0.5, 0.2588], ["H", 0.0, 0.8333, 0.2588], ["H", 1.0, 0.3333, 0.2588], ["Pr", 0.5788, 0.6284, 0.9283], ["Pr", 0.7716, 0.7484, 0.8627], ["O", 0.4113, 0.5346, 0.6883], ["O", 0.4752, 0.7856, 0.688], ["Pr", 0.8476, 0.6374, 0.7931], ["O", 0.5201, 0.5223, 0.6416], ["O", 0.2315, 0.1657, 0.7221], ["O", 0.7202, 0.5308, 0.8367], ["Pr", 0.2811, 0.5607, 0.8644], ["Pr", 0.31, 0.3043, 0.6786], ["Pr", 0.5792, 0.1996, 0.801], ["O", 0.7799, 0.3916, 0.788], ["Pr", 0.9703, 0.3993, 0.8094], ["Al", 0.1054, 0.2065, 0.8684], ["Al", 0.4804, 0.6532, 0.6594], ["O", 0.6995, 0.7799, 0.7681], ["O", 0.0433, 0.2184, 0.9024], ["O", 0.5115, 0.1999, 0.8542], ["Pr", 0.576, 0.6559, 0.7242], ["O", 0.8029, 0.4001, 0.7169], ["O", 0.0335, 0.9134, 0.6727], ["O", 0.5856, 0.9358, 0.9007], ["O", 0.0221, 0.4936, 0.8561], ["O", 0.7669, 0.6374, 0.9606], ["Al", 0.6328, 0.373, 0.725], ["O", 0.9669, 0.0913, 0.8464], ["O", 0.637, 0.5208, 0.8927], ["O", 0.2749, 0.9738, 0.8221], ["O", 0.0279, 0.4727, 0.645], ["O", 0.8264, 0.1887, 0.9627], ["Pr", 0.2572, 0.8173, 0.789], ["O", 0.2168, 0.6588, 0.8999], ["Al", 0.5921, 0.9315, 0.6669], ["O", 0.8653, 0.1918, 0.6431], ["O", 0.518, 0.6437, 0.854], ["O", 0.0511, 0.6402, 0.8073], ["O", 0.9894, 0.6631, 0.6914], ["O", 0.3247, 0.6524, 0.9577], ["O", 0.0058, 0.0068, 0.9552], ["Al", 0.3464, 0.1463, 0.7457], ["O", 0.107, 0.4132, 0.7699], ["Pr", 0.1155, 0.0408, 0.815], ["Al", 0.2381, 0.5442, 0.7485], ["Al", 0.3687, 0.1096, 0.879], ["O", 0.6592, 0.051, 0.6957], ["O", 0.3617, 0.235, 0.7779], ["O", 0.5712, 0.3783, 0.6896], ["Pr", 0.4731, 0.9526, 0.7302], ["O", 0.4335, 0.1785, 0.9136], ["O", 0.3701, 0.2126, 0.9656], ["Pr", 0.2285, 0.2161, 0.9288], ["Pr", 0.4821, 0.4198, 0.8521], ["O", 0.5207, 0.9884, 0.7807], ["O", 0.3696, 0.7168, 0.757], ["Al", 0.2082, 0.957, 0.6627], ["O", 0.5487, 0.0264, 0.6429], ["O", 0.6333, 0.8191, 0.6448], ["O", 0.5937, 0.4734, 0.7487], ["Al", 0.6565, 0.5092, 0.6609], ["Pr", 0.5221, 0.7295, 0.804], ["Al", 0.8277, 0.0653, 0.8238], ["Pr", 0.0638, 0.8868, 0.7262], ["O", 0.3465, 0.4649, 0.7454], ["O", 0.967, 0.8226, 0.8332], ["O", 0.6662, 0.3703, 0.6404], ["O", 0.6517, 0.8408, 0.9583], ["O", 0.9004, 0.0826, 0.7887], ["O", 0.7318, 0.6592, 0.6883], ["Pr", 0.1208, 0.4595, 0.9286], ["Pr", 0.3676, 0.847, 0.9287], ["O", 0.939, 0.6814, 0.889], ["O", 0.2152, 0.3438, 0.8453], ["O", 0.1776, 0.8177, 0.64], ["O", 0.9707, 0.6678, 0.7487], ["O", 0.1762, 0.315, 0.6387], ["O", 0.2965, 0.1222, 0.6447], ["Pr", 0.0562, 0.2271, 0.7362], ["O", 0.6935, 0.8991, 0.8326], ["O", 0.9664, 0.4858, 0.9618], ["O", 0.3249, 0.935, 0.882], ["O", 0.3522, 0.7577, 0.8315], ["Al", 0.4949, 0.1864, 0.9482], ["O", 0.3383, 0.458, 0.9075], ["Pr", 0.8029, 0.0281, 0.9261], ["O", 0.2252, 0.1396, 0.8751], ["Al", 0.9031, 0.736, 0.672], ["O", 0.9118, 0.9919, 0.7316], ["O", 0.4946, 0.0373, 0.9611], ["O", 0.1295, 0.5576, 0.7211], ["Al", 0.9654, 0.5562, 0.7224], ["O", 0.4798, 0.5031, 0.8023], ["Al", 0.0363, 0.3188, 0.655], ["Pr", 0.1203, 0.7512, 0.8563], ["O", 0.1728, 0.3357, 0.9616], ["O", 0.174, 0.8388, 0.9574], ["Al", 0.8166, 0.3327, 0.9493], ["O", 0.9976, 0.9014, 0.7757], ["O", 0.3429, 0.648, 0.6394], ["O", 0.7906, 0.8216, 0.9096], ["O", 0.8453, 0.3298, 0.9134], ["Al", 0.8608, 0.935, 0.7669], ["Pr", 0.7287, 0.2573, 0.6735], ["Pr", 0.7998, 0.4425, 0.877], ["O", 0.2788, 0.9161, 0.6929], ["Al", 0.4362, 0.4151, 0.7705], ["O", 0.6595, 0.3228, 0.9611], ["Pr", 0.2112, 0.6781, 0.6757], ["Pr", 0.9593, 0.7791, 0.9343], ["O", 0.5199, 0.1966, 0.7352], ["Pr", 0.5333, 0.9701, 0.8565], ["O", 0.8213, 0.6454, 0.6408], ["O", 0.2755, 0.9675, 0.7509], ["O", 0.0735, 0.2988, 0.6903], ["O", 0.7545, 0.1742, 0.8294]]}, "definitions": "The barrier for holes is the channel's valence edge less the insulator's, and that for electrons is the insulator's conduction edge less the channel's. By our own rule, the glass's valence edge passes over one filled level for every 20 anions, which in oxides usually puts it 0.2 to 0.7 eV under the highest, and with nitrogen can put it further. Its conduction edge passes over up to as many empty levels that are spread over fewer than ten atoms.", "run_times": ["r²SCAN and HSE06 on the channel's crystal in our DFT code (4 atoms): 11 s on 16 vCPUs (Intel Xeon).", "melt, quench and vibrations of the glass with PET-MAD, 6 runs (100 atoms): 1,958 to 5,308 s each on 4 vCPUs (AMD EPYC).", "r²SCAN relaxation of the glass in our DFT code, 6 runs (100 atoms): 185 to 759 s each on 16 vCPUs (AMD EPYC, Intel Xeon).", "levels of the glass in our DFT code, once with HSE06 and twice with dielectric-dependent PBE0, 6 runs (100 atoms): 222 to 476 s each on 16 vCPUs (AMD EPYC, Intel Xeon).", "melt and quench of the insulator on the channel with PET-MAD, 10 runs (282 atoms): 1,151 to 1,733 s each on 16 vCPUs (AMD EPYC).", "r²SCAN relaxation of the stack in our DFT code, 10 runs (372 atoms): 466 to 1,408 s each on 16 vCPUs (AMD EPYC, Intel Xeon)."]}